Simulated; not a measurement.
{"formula": "Ca2RhPd3Ge4", "space_group": "P-4m2", "property": "relaxed structure and formation energy", "method": {"name": "r²SCAN", "program": "dft", "known_error": "On alloys and other crystals with few anions or none in our tests, it missed measured formation enthalpies by 0.05 eV per atom and volumes by 1.5% on average. Its competing phases and elements may have used any of our builds. Put on one zero, their energies agreed within 0.13 meV per atom in nine of ten, but about one magnetic run in fifty ended in another state."}, "notes": ["A learned potential took the relaxation's first steps, and DFT finished it. No distortion of lower symmetry was looked for, except any that an order of spins or orbitals brings, so the crystal may be unstable against one.", "The hull is built from a list of measured and predicted phases of these elements, in the same method. Most of those were relaxed by a learned potential and then loosely by DFT, which in a few left the potential's cell as it was.", "In our tests the cohesive energies of 22 transition metals missed by 0.4 eV per atom on average, and a compound carries its elements' errors in proportion.", "The states at the Fermi level are averaged over about 0.1 eV.", "A label such as Pd1 counts that element's sites, in the structure's order.", "Our list of phases has no other structure of this formula, so none was compared."], "values": {"formation_energy_eV_per_atom": -0.724, "energy_above_hull_meV_per_atom": 40, "cohesive_energy_eV_per_atom": 4.47, "band_gap_eV": 0.0, "states_at_fermi_level_per_eV_per_atom": 0.42, "unenhanced_sommerfeld_coefficient_mJ_per_K2_per_mol_of_atoms": 1.0, "density_g_per_cm3": 7.16, "volume_Å3_per_atom": 18.38, "magnetic_order": "none", "dimensions_of_bonding": 3, "is_polar": false, "nearest_neighbours_Å": {"Pd–Ge": 2.48, "Rh–Ge": 2.49, "Ca–Pd": 3.16}, "neighbours": {"Ca": "6 Pd (4 at 3.16 and 2 at 3.40 Å), 8 Ge (4 at 3.22 and 4 at 3.36 Å) and 2 Rh at 3.40 Å", "Rh": "4 Ge at 2.49 Å, 4 Pd at 2.94 Å and 4 Ca at 3.40 Å", "Pd1": "4 Ge at 2.49 Å, 4 Rh at 2.94 Å and 4 Ca at 3.40 Å", "Pd2": "5 Ge (1 at 2.48 and 4 at 2.55 Å) and 4 Ca at 3.16 Å", "Ge1 and Ge2": "4 Pd at 2.55 Å, 4 Ge at 2.94 Å and 4 Ca at 3.36 Å [distorted cuboctahedron]", "Ge3": "3 Pd (1 at 2.48 and 2 at 2.49 Å), 2 Rh at 2.49 Å and 4 Ca at 3.22 Å"}, "lowest_mixture_of_other_formulas": [{"formula": "CaPd2Ge2", "space_group": "I4/mmm", "share_of_atoms": 0.75, "formation_energy_eV_per_atom": -0.729, "structure_is_from": "the Materials Project"}, {"formula": "CaRh2Ge2", "space_group": "I4/mmm", "share_of_atoms": 0.25, "formation_energy_eV_per_atom": -0.867, "structure_is_from": "the Materials Project"}], "energy_above_that_mixture_meV_per_atom": 40}, "structure": {"cell": {"a": 4.153, "c": 10.658}, "sites": [["Ca", "2g", 0, 0.5, 0.2524], ["Rh", "1a", 0, 0, 0], ["Pd", "1b", 0.5, 0.5, 0], ["Pd", "2g", 0, 0.5, 0.6382], ["Ge", "1c", 0.5, 0.5, 0.5], ["Ge", "1d", 0, 0, 0.5], ["Ge", "2g", 0, 0.5, 0.8709]], "relaxed_in": "r²SCAN", "before_relaxation": {"source": "a calculated one from the Alexandria database", "space_group": "P-4m2", "cell": {"a": 4.197, "c": 10.705}, "sites": [["Ca", "2g", 0, 0.5, 0.2527], ["Rh", "1a", 0, 0, 0], ["Pd", "1b", 0.5, 0.5, 0], ["Pd", "2g", 0, 0.5, 0.6392], ["Ge", "1c", 0.5, 0.5, 0.5], ["Ge", "1d", 0, 0, 0.5], ["Ge", "2g", 0, 0.5, 0.8711]]}}, "notes_on_the_results": {"notes": ["The formation energy is relative to fcc Ca, fcc Rh, fcc Pd (ferromagnetic in r²SCAN, unlike the real metal; the moments lower that metal by about 10 meV per Pd atom) and diamond Ge.", "No lower state came from starting with parallel or opposed spins."]}, "run_times": {"relaxation_and_ground_state": ["The learned potential PET-MAD, first guess at the structure, which DFT may not use (10 atoms): 12 s on 4 vCPUs (AMD EPYC).", "r²SCAN single point, 8 runs (10 atoms): from 13 s (196 k-points, light settings) to 27 s (486 k-points) on 4 vCPUs (AMD EPYC), summing to 2.6 min.", "r²SCAN single point, 3 runs (20 atoms, spin-polarised, light settings): from 21 s (100 k-points) to 32 s (128 k-points) on 16 vCPUs (AMD EPYC), summing to 76 s.", "r²SCAN relaxation (10 atoms, 196 k-points, 6 steps): 33 s on 4 vCPUs (AMD EPYC).", "r²SCAN single point with band energies (10 atoms, 256 k-points, bands at 126 k-points): 16 s on 16 vCPUs (AMD EPYC).", "Together these used 38 vCPU-minutes."]}}